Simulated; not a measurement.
{"formula": "Ba2YIrO6", "space_group": "Fm-3m", "property": "effective masses", "method": {"name": "HSE06 without spin–orbit coupling or phonons, as the bare bands' conductivity masses, averaged over each edge's carriers at 300 K", "program": "dft"}, "notes": ["Spin–orbit coupling on its heavy atoms can change the masses markedly.", "Coordinates of k are in the reciprocal axes of the conventional cell.", "The remaining notes are on the crystal's structure and ground state.", "Without a U, r²SCAN can turn an insulating oxide or halide with moments into a metal.", "The magnetic orders were compared without spin–orbit coupling, which is strong on Ir, and can change which is lowest.", "r²SCAN can give a metal moments that are too large, or that the real one lacks, and can choose the wrong order."], "caution": "Some of these results are doubtful; see the notes after them.", "structure": {"cell": {"a": 8.355}, "sites": [["Ba", "8c", 0.25, 0.25, 0.25], ["Y", "4a", 0, 0, 0], ["Ir", "4b", 0.5, 0.5, 0.5], ["O", "24e", 0.2649, 0, 0]], "relaxed_in": "r²SCAN", "starting_structure": "a calculated one from the Materials Project"}, "values": {"electron_mass_mₑ": 1.1, "electron_density_of_states_mass_mₑ": 1.4, "effective_density_of_conduction_states_at_300_K_per_cm3": 4.1e+19, "hole_mass_mₑ": 2.9, "hole_density_of_states_mass_mₑ": 8.2, "effective_density_of_valence_states_at_300_K_per_cm3": 5.9e+20}, "ground_state": {"method": "r²SCAN", "program": "dft", "energy_above_hull_meV_per_atom": 0, "magnetic_order": "ferromagnetic"}, "notes_on_the_results": {"notes": ["Electrons at 300 K, from the DFT code's levels in HSE06, without spin–orbit coupling, which isn't set up here for magnets. The sums are on a k-mesh of 10,560 points, which is filled where there are carriers. HSE06's levels were found at 1,301 distinct points, and give a gap of 0.83 eV. The electrons lie in one valley at Γ.", "Over all their valleys, the conductivity mass is 1.15 mₑ in all directions. The density-of-states mass is 1.38 mₑ, and so the complexity factor is 1.3, which is that mass over the conductivity mass's harmonic mean in all three directions, both unrounded, to the power 3/2. Somewhere among the calculated states within 0.1 eV of the edge, the band meets the next of its spin.", "The electrons' edge is of the minority spin. The density-of-states mass is that of one band with both spins which would hold as many carriers. The masses are averaged over any magnetic domains, with the moments held in their order, which a real crystal may have lost at 300 K.", "Holes at 300 K, from the DFT code's levels in HSE06, without spin–orbit coupling, which isn't set up here for magnets. The sums are on a k-mesh of 1,920 points, which is filled where there are carriers. HSE06's levels were found at 2,266 distinct points, and give a gap of 0.82 eV. The holes lie in two valleys near k = (0.59, 0.57, 0).", "Over all their valleys, the conductivity mass is 2.88 mₑ in all directions. The density-of-states mass is 8.23 mₑ, and so the complexity factor is 4.8, which is that mass over the conductivity mass's harmonic mean in all three directions, both unrounded, to the power 3/2. Among the calculated states within 0.1 eV of the edge, the next band of its spin lies at least 1.54 eV lower at the same wavevector.", "The holes' edge is of the minority spin. The density-of-states mass is that of one band with both spins which would hold as many carriers. The masses are averaged over any magnetic domains, with the moments held in their order, which a real crystal may have lost at 300 K.", "These values aren't quite converged: between two k-meshes the masses differ by up to 6%, and the complexity factors by up to 4%.", "HSE06 can hold up moments and open a false gap in a compound of a 4d or 5d metal that is really a metal, as many ruthenates and molybdates are.", "The remaining notes are on the crystal's structure and ground state.", "The Ir ions lie on a symmetry axis and, by a rough count from the net moment, may have their d level partly filled. Uniform strains that split it led to no clearly lower state, but no run started from a Jahn–Teller distortion that alternates from ion to ion. So r²SCAN could have missed a gap that needs such a distortion, or an order of the orbitals or charges.", "By the formula's charges, its Ir has four 5d electrons, and in an octahedron spin–orbit coupling usually leaves such an ion with no moment (J = 0). So the real crystal may well have no moments on Ir, and no order of them. In our tests K₂OsBr₆ and Ba₂YIrO₆ kept their moments even with the coupling, though both are really non-magnetic (Warzanowski et al., doi:10.1103/PhysRevB.108.125120, 2023; and Hammerath et al., arXiv:1707.06027, 2017)."], "on_the_method": {"known_error": "We have no test on magnets or on so narrow a gap, and in our tests on 15 crystals without moments and with gaps over 1 eV, HSE06's electron masses were typically 10% from the measured ones, while holes' are less sure."}}, "run_times": {"this_property": ["HSE06 single point with band energies, 210 runs (10 atoms, 5×5×5 k-mesh, spin-polarised): from 88 s (bands at 1 k-point) to 16 min (bands at 17 k-points) on 16 vCPUs, summing to 27 h.", "PBEsol+U single point, 4 runs (10 atoms, 16 k-points, spin-polarised): 5 to 8 s each on 4 vCPUs (Intel Xeon), summing to 25 s.", "PBEsol+U search for the lowest filling of the orbitals (10 atoms, 16 k-points, spin-polarised, light settings): 23 s on 4 vCPUs (AMD EPYC).", "Together these used 425 vCPU-hours."]}}